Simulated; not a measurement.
{"series": "GaN with 8 Mg on cation sites and 4 X on cation sites, in a cell of 48 formula units, stress-free", "what_changes": "the element X", "about": "These values are gathered from the members' own records, and the series may have further members that aren't given here. A pair of members is compared in the methods that have both. The methods disagree on it if two put it in opposite orders, each by more than any stated margin, and it's otherwise too close to tell if one is within that margin. Signs are counted likewise. A percentage is null where the mean size is within the margin. Agreement between methods doesn't show that they're right.", "quantities": [{"quantity": "the rock salt phase's energy over the wurtzite phase's, in meV per formula unit", "methods_and_checks": ["DFT, from structures that the learned potential PET-MAD proposed. Each semilocal functional has its own relaxations, and any other method is a single point on those of r²SCAN+rVV10. Rock salt's cations are always quasi-random. The nearest checks against measurements follow, for r²SCAN+rVV10. The dopant's share past which rock salt is lower than wurtzite, against where it first appears in films: 33% off on 4 values (mark 25%). This missed our marks. It's 49% against 35 to 40% in AlScN, 37% against 58% in ZnMgO, and 19% against 30% in AlCrN."], "members": [{"member": "Nb", "r²SCAN+rVV10": 548.8, "r²SCAN": 602.3, "PBEsol": 516.1, "LDA": 517.8, "HSE06": 607.5}, {"member": "Ta", "r²SCAN+rVV10": 540.6, "r²SCAN": 594.8, "PBEsol": 510.6, "LDA": 514.1, "HSE06": 596.6}], "agreement": {"margin": 2.0, "all methods": {"on_each_member's_sign": {"agree": 2, "disagree": 0}, "on_each_pair's_order": {"agree": 1, "disagree": 0}}, "r²SCAN against r²SCAN+rVV10": {"on_each_member's_sign": {"agree": 2, "disagree": 0}, "on_each_pair's_order": {"agree": 1, "disagree": 0}, "mean_difference": 53.8, "mean_absolute_difference_as_percent_of_the_mean_size": 9.9, "mean_absolute_difference_in_changes_between_members_as_percent_of_their_mean_size": 8.5}, "PBEsol against r²SCAN+rVV10": {"on_each_member's_sign": {"agree": 2, "disagree": 0}, "on_each_pair's_order": {"agree": 1, "disagree": 0}, "mean_difference": -31.3, "mean_absolute_difference_as_percent_of_the_mean_size": 5.8, "mean_absolute_difference_in_changes_between_members_as_percent_of_their_mean_size": 32.9}, "LDA against r²SCAN+rVV10": {"on_each_member's_sign": {"agree": 2, "disagree": 0}, "on_each_pair's_order": {"agree": 1, "disagree": 0}, "mean_difference": -28.8, "mean_absolute_difference_as_percent_of_the_mean_size": 5.3, "mean_absolute_difference_in_changes_between_members_as_percent_of_their_mean_size": 54.9}, "HSE06 against r²SCAN+rVV10": {"on_each_member's_sign": {"agree": 2, "disagree": 0}, "on_each_pair's_order": {"agree": 1, "disagree": 0}, "mean_difference": 57.4, "mean_absolute_difference_as_percent_of_the_mean_size": 10.5, "mean_absolute_difference_in_changes_between_members_as_percent_of_their_mean_size": 32.9}}}, {"quantity": "the wurtzite phase's gap, in eV", "methods_and_checks": ["DFT, from structures that the learned potential PET-MAD proposed. Each semilocal functional has its own relaxations, and any other method is a single point on those of r²SCAN+rVV10. The gap counts a defect's level. The nearest checks against measurements follow. The HSE06 gap, against AlScN, AlBN, AlYN and ZnMgO films: 12% off on 13 values (mark 10%); the changes are 39% off; 7 of 8 go the right way. This missed our marks."], "members": [{"member": "Nb", "r²SCAN+rVV10": 1.9, "r²SCAN": 1.92, "PBEsol": 1.59, "LDA": 1.53, "HSE06": 2.72}, {"member": "Ta", "r²SCAN+rVV10": 2.19, "r²SCAN": 2.19, "PBEsol": 1.71, "LDA": 1.83, "HSE06": 3.03}], "agreement": {"margin": 0.03, "all methods": {"on_each_member's_sign": {"agree": 2, "disagree": 0}, "on_each_pair's_order": {"agree": 1, "disagree": 0}}, "r²SCAN against r²SCAN+rVV10": {"on_each_member's_sign": {"agree": 2, "disagree": 0}, "on_each_pair's_order": {"agree": 1, "disagree": 0}, "mean_difference": 0.01, "mean_absolute_difference_as_percent_of_the_mean_size": 0.5, "mean_absolute_difference_in_changes_between_members_as_percent_of_their_mean_size": 6.9}, "PBEsol against r²SCAN+rVV10": {"on_each_member's_sign": {"agree": 2, "disagree": 0}, "on_each_pair's_order": {"agree": 1, "disagree": 0}, "mean_difference": -0.395, "mean_absolute_difference_as_percent_of_the_mean_size": 19.3, "mean_absolute_difference_in_changes_between_members_as_percent_of_their_mean_size": 58.6}, "LDA against r²SCAN+rVV10": {"on_each_member's_sign": {"agree": 2, "disagree": 0}, "on_each_pair's_order": {"agree": 1, "disagree": 0}, "mean_difference": -0.365, "mean_absolute_difference_as_percent_of_the_mean_size": 17.8, "mean_absolute_difference_in_changes_between_members_as_percent_of_their_mean_size": 3.4}, "HSE06 against r²SCAN+rVV10": {"on_each_member's_sign": {"agree": 2, "disagree": 0}, "on_each_pair's_order": {"agree": 1, "disagree": 0}, "mean_difference": 0.83, "mean_absolute_difference_as_percent_of_the_mean_size": 40.6, "mean_absolute_difference_in_changes_between_members_as_percent_of_their_mean_size": 6.9}}}, {"quantity": "the barrier to uniform reversal by the layered hexagonal structure, in meV per formula unit", "methods_and_checks": ["DFT, from structures that the learned potential PET-MAD proposed. Each semilocal functional has its own relaxations, and any other method is a single point on those of r²SCAN+rVV10. A barrier is its top over the starting state, so it leaves out the larger climb from any lower structure on the way. Barriers have no measured values. The nearest checks against measurements follow, for r²SCAN+rVV10. The steepest slope of a uniform reversal's energy against its polarisation, in stress-free cells, against alloy films' coercive fields: 4.0 times as large on 9 values (mark 50%). This missed our marks. In clamped AlScN it's 6 times. Films switch by nuclei and moving walls. That slope's relative changes, against those of coercive fields: the changes are 39% off; 12 of 14 go the right way. This met our marks."], "members": [{"member": "Nb", "r²SCAN+rVV10": 315.8, "r²SCAN": 326.2, "PBEsol": 296.7, "LDA": 302.4, "HSE06": 324.2}, {"member": "Ta", "r²SCAN+rVV10": 318.7, "r²SCAN": 329.5, "PBEsol": 300.5, "LDA": 306.8, "HSE06": 326.1}], "agreement": {"margin": 2.0, "all methods": {"on_each_member's_sign": {"agree": 2, "disagree": 0}, "on_each_pair's_order": {"agree": 0, "disagree": 0, "too_close_to_tell": 1}}, "r²SCAN against r²SCAN+rVV10": {"on_each_member's_sign": {"agree": 2, "disagree": 0}, "on_each_pair's_order": {"agree": 1, "disagree": 0}, "mean_difference": 10.6, "mean_absolute_difference_as_percent_of_the_mean_size": 3.3, "mean_absolute_difference_in_changes_between_members_as_percent_of_their_mean_size": 13.8}, "PBEsol against r²SCAN+rVV10": {"on_each_member's_sign": {"agree": 2, "disagree": 0}, "on_each_pair's_order": {"agree": 1, "disagree": 0}, "mean_difference": -18.7, "mean_absolute_difference_as_percent_of_the_mean_size": 5.9, "mean_absolute_difference_in_changes_between_members_as_percent_of_their_mean_size": 31.0}, "LDA against r²SCAN+rVV10": {"on_each_member's_sign": {"agree": 2, "disagree": 0}, "on_each_pair's_order": {"agree": 1, "disagree": 0}, "mean_difference": -12.7, "mean_absolute_difference_as_percent_of_the_mean_size": 4.0, "mean_absolute_difference_in_changes_between_members_as_percent_of_their_mean_size": 51.7}, "HSE06 against r²SCAN+rVV10": {"on_each_member's_sign": {"agree": 2, "disagree": 0}, "on_each_pair's_order": {"agree": 0, "disagree": 0, "too_close_to_tell": 1}, "mean_difference": 7.9, "mean_absolute_difference_as_percent_of_the_mean_size": 2.5, "mean_absolute_difference_in_changes_between_members_as_percent_of_their_mean_size": 34.5}}}, {"quantity": "the barrier on the lowest free path found, in meV per formula unit", "methods_and_checks": ["DFT, from structures that the learned potential PET-MAD proposed. Each semilocal functional has its own relaxations, and any other method is a single point on those of r²SCAN+rVV10. A barrier is its top over the starting state, so it leaves out the larger climb from any lower structure on the way. On a free path the rows of atoms needn't reverse in step, so its barrier depends on the cell's size. The main method is r²SCAN+rVV10. The other methods have only the saddle that is highest in the main one. Barriers have no measured values. The nearest checks against measurements follow, for r²SCAN+rVV10. The steepest slope of a uniform reversal's energy against its polarisation, in stress-free cells, against alloy films' coercive fields: 4.0 times as large on 9 values (mark 50%). This missed our marks. In clamped AlScN it's 6 times. Films switch by nuclei and moving walls. That slope's relative changes, against those of coercive fields: the changes are 39% off; 12 of 14 go the right way. This met our marks."], "members": [{"member": "Nb", "r²SCAN+rVV10": 100.5, "r²SCAN": 95.6, "PBEsol": 94.5, "LDA": 100.1, "HSE06": 92.6}, {"member": "Ta", "r²SCAN+rVV10": 105.1, "r²SCAN": 100.1, "PBEsol": 98.9, "LDA": 104.6, "HSE06": 97.2}], "agreement": {"margin": 2.0, "all methods": {"on_each_member's_sign": {"agree": 2, "disagree": 0}, "on_each_pair's_order": {"agree": 1, "disagree": 0}}, "r²SCAN against r²SCAN+rVV10": {"on_each_member's_sign": {"agree": 2, "disagree": 0}, "on_each_pair's_order": {"agree": 1, "disagree": 0}, "mean_difference": -4.95, "mean_absolute_difference_as_percent_of_the_mean_size": 4.8, "mean_absolute_difference_in_changes_between_members_as_percent_of_their_mean_size": 2.2}, "PBEsol against r²SCAN+rVV10": {"on_each_member's_sign": {"agree": 2, "disagree": 0}, "on_each_pair's_order": {"agree": 1, "disagree": 0}, "mean_difference": -6.1, "mean_absolute_difference_as_percent_of_the_mean_size": 5.9, "mean_absolute_difference_in_changes_between_members_as_percent_of_their_mean_size": 4.3}, "LDA against r²SCAN+rVV10": {"on_each_member's_sign": {"agree": 2, "disagree": 0}, "on_each_pair's_order": {"agree": 1, "disagree": 0}, "mean_difference": -0.45, "mean_absolute_difference_as_percent_of_the_mean_size": 0.4, "mean_absolute_difference_in_changes_between_members_as_percent_of_their_mean_size": 2.2}, "HSE06 against r²SCAN+rVV10": {"on_each_member's_sign": {"agree": 2, "disagree": 0}, "on_each_pair's_order": {"agree": 1, "disagree": 0}, "mean_difference": -7.9, "mean_absolute_difference_as_percent_of_the_mean_size": 7.7, "mean_absolute_difference_in_changes_between_members_as_percent_of_their_mean_size": 0.0}}}, {"quantity": "the polarisation that reverses by the layered hexagonal structure, in μC/cm²", "methods_and_checks": ["DFT, from structures that the learned potential PET-MAD proposed. Each semilocal functional has its own relaxations, and any other method is a single point on those of r²SCAN+rVV10. The nearest checks against measurements follow, for r²SCAN+rVV10. The polarisation, against the remanent one of AlScN, AlBN, AlYN, AlGdN, GaScN and ZnMgO films: 7% off on 15 values (mark 10%); the changes are 37% off; 6 of 6 go the right way. This met our marks."], "members": [{"member": "Nb", "r²SCAN+rVV10": 128.9, "r²SCAN": 128.5, "PBEsol": 128.6, "LDA": 131.0}, {"member": "Ta", "r²SCAN+rVV10": 129.0, "r²SCAN": 128.5, "PBEsol": 128.6, "LDA": 131.1}], "agreement": {"margin": 0.3, "all methods": {"on_each_member's_sign": {"agree": 2, "disagree": 0}, "on_each_pair's_order": {"agree": 0, "disagree": 0, "too_close_to_tell": 1}}, "r²SCAN against r²SCAN+rVV10": {"on_each_member's_sign": {"agree": 2, "disagree": 0}, "on_each_pair's_order": {"agree": 0, "disagree": 0, "too_close_to_tell": 1}, "mean_difference": -0.45, "mean_absolute_difference_as_percent_of_the_mean_size": 0.3, "mean_absolute_difference_in_changes_between_members_as_percent_of_their_mean_size": null}, "PBEsol against r²SCAN+rVV10": {"on_each_member's_sign": {"agree": 2, "disagree": 0}, "on_each_pair's_order": {"agree": 0, "disagree": 0, "too_close_to_tell": 1}, "mean_difference": -0.35, "mean_absolute_difference_as_percent_of_the_mean_size": 0.3, "mean_absolute_difference_in_changes_between_members_as_percent_of_their_mean_size": null}, "LDA against r²SCAN+rVV10": {"on_each_member's_sign": {"agree": 2, "disagree": 0}, "on_each_pair's_order": {"agree": 0, "disagree": 0, "too_close_to_tell": 1}, "mean_difference": 2.1, "mean_absolute_difference_as_percent_of_the_mean_size": 1.6, "mean_absolute_difference_in_changes_between_members_as_percent_of_their_mean_size": null}}}]}